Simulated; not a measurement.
{"formula": "Au2ZnAl", "space_group": "C2/m", "property": "Mössbauer parameters", "of": {"nucleus": "197Au"}, "method": {"name": "r²SCAN", "program": "dft", "known_error": "Those of linear gold(I) were 11 to 38% too small, and those of square-planar gold(III) up to 1.9 mm/s off, most of all where the measured one is near zero."}, "notes": ["Spin–orbit coupling is left out, which can move the gradients at and beside Au. In our tests it moved some heavy elements' by next to nothing, and Bi's in Bi₂Se₃ by over half.", "Where the asymmetry is near 1, the signs and Vzz's axis say little.", "The line was fitted to shifts from −1.47 to +2.45 mm/s, so one outside that range may be further off."], "caution": "The crystal's structure or ground state is in some doubt; see the notes after the results.", "structure": {"cell": {"a": 9.149, "b": 6.087, "c": 4.552, "beta": 93.65}, "sites": [["Au", "8j", 0.1391, 0.2439, 0.2288], ["Zn", "4i", 0.3948, 0, 0.2733], ["Al", "4i", 0.116, 0, 0.7305]], "relaxed_in": "r²SCAN", "starting_structure": "a calculated one from the Alexandria database"}, "values": {"sites": {"Au": {"isomer_shift_mm_per_s": null, "quadrupole_splitting_mm_per_s": 0.3, "Vzz_1e21_V_per_m2": 2.48, "asymmetry": 0.97}}}, "ground_state": {"method": "r²SCAN", "program": "dft", "energy_above_hull_meV_per_atom": 60, "magnetic_order": "none"}, "notes_on_the_results": {"notes": ["The parameters are for atoms at rest. Velocities are for the γ ray of 77.3 keV. The splitting has the sign of eQVzz, for the ground level's tabulated quadrupole moment Q of +547 mb (Stone, IAEA, INDC(NDS)-0833, 2021).", "At Au the isomer shift comes out as +2.48 mm/s.", "At Au the asymmetry is so near 1 that the quadrupole splitting and Vzz have no sign.", "By Löwdin's projections in the DFT code, Au's d orbitals hold 9.68 electrons, and dxy + dx²−y² − (dxz + dyz)/2 − dz² is 0.00, with z along the axis of Vzz. These counts move charge from anions to cations, so they compare only between sites with like neighbours, and to about 0.03 electron. A positive imbalance makes Vzz more positive, but uneven p orbitals, which aren't counted, often outweigh it.", "The isomer shift is against a source in Pt, from the density at the nucleus by a straight line that is fitted to the measured shifts of 12 sites. It misses those by nearly a fifth of their range, so the shift isn't given as a value.", "The remaining notes are on the crystal's structure and ground state.", "Another structure of this formula, one from Alexandria in space group P4mm, lies 49 meV per atom below the crystal."]}, "run_times": {"this_property": ["r²SCAN single point with electric field gradients (8 atoms, 3,240 k-points): 78 s on 16 vCPUs (Intel Xeon).", "r²SCAN single point with electric field gradients on a coarser k-mesh as a check (8 atoms, 1,536 k-points): 83 s on 4 vCPUs (Intel Xeon).", "r²SCAN single point (8 atoms, 720 k-points): 14 s on 16 vCPUs (Intel Xeon).", "Together these used 30 vCPU-minutes."]}}